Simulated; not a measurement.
{"formula": "InGaP2", "space_group": "P-4m2", "property": "doping limits", "method": {"name": "r²SCAN supercells of the charged native defects, at one k-point, corrected for their size, and set against HSE06's band edges, with the energies of some that come near setting a limit from a larger supercell of 96 atoms", "program": "VASP 6.6.1, with our DFT code for the band edges and the permittivity, and pydefect 0.10.1 for the correction", "known_error": "Where two crystals' limits differed by 0.75 eV or more, the one with the lower value had reached the higher measured carrier density in 26 of 26 p-type pairs, mostly against three oxides, and 36 of 47 n-type ones, and in wide gaps the limits can be too hopeful by 0.7 eV or more."}, "notes": ["The limits are from vacancies of In, Ga and P; interstitial In, Ga and P; the antisites P on Ga, P on In, Ga on P, Ga on In, In on P and In on Ga. Net charges are in brackets, with any spin. With its electrons paired, each is taken at its usual charges, or, if it has none, at growing charges of both signs, up to one that is too great for it, and beyond 4 only as far as its ions' full charges lead. Unpaired electrons are tried where one of those states has a level for them. A listed state needn't be the defect's stable one anywhere in the gap, and at a high charge may include carriers that the host traps beside it. The supercell has 48 atoms, and its images lie 10.6 Å apart. There, at one mean-value k-point, away from Γ, VASP relaxed 80 defect structures with PBEsol, and then, with r²SCAN, each defect's best at each charge that it held. A relaxation stops, often at its first step in the second functional, once it is predicted to gain under 4 meV more in the first or 8 meV in the second, and that gain is counted. One that runs out of steps may have up to 50 meV left. The size correction (after Kumagai and Oba) uses a static permittivity of 12.2 to 12.3 by axis.", "A limit is the Fermi level at which the first of these native defects costs nothing, and says nothing of whether a dopant dissolves or is shallow.", "The remaining notes are on the crystal's structure and ground state.", "The gap in r²SCAN is typically 20 to 30% too narrow, by our tests."], "caution": "The crystal's structure or ground state is in some doubt; see the notes after the results.", "values": {"host_band_gap_eV": 1.75, "p_type_limit_above_valence_band_eV": -0.48, "n_type_limit_below_conduction_band_eV": -0.39, "growth_for_these_limits": "the best for each doping"}, "structure": {"cell": {"a": 4.002, "c": 5.718}, "sites": [["In", "1a", 0, 0, 0], ["Ga", "1c", 0.5, 0.5, 0.5], ["P", "2g", 0, 0.5, 0.2714]], "relaxed_in": "r²SCAN", "starting_structure": "an ordered model of a disordered alloy, made by putting other elements into a structure from the Materials Project or the Crystallography Open Database and relaxing it with the learned potential PET-OMat"}, "ground_state": {"method": "r²SCAN", "program": "our DFT code", "energy_above_hull_meV_per_atom": 29, "magnetic_order": "none"}, "notes_on_the_results": {"notes": ["Aligned by the mean electrostatic potential, HSE06's valence-band top lies 0.25 eV below r²SCAN's, and its conduction-band bottom 0.15 eV above r²SCAN's, whose gap is 1.35 eV with the supercell's settings. The chemical potentials are bounded by the crystal's competing phases, calculated in our DFT code with r²SCAN at 0 K. Any lower form of its own formula is ignored. These energies put the crystal 29 meV per atom above its competing phases of other formulas, which is within the functional's error, so it is taken as level with them, which narrows the chemical potentials' range or fixes them.", "With r²SCAN, VASP also relaxed the defects that come within 0.2 eV of setting a limit in a larger supercell, of 96 atoms whose images lie 14.0 Å apart, and corrected them likewise. That changed their energies by −0.07 eV for interstitial Ga (3+), −0.01 eV for P on In (2+), +0.06 eV for the P vacancy (3+), −0.03 eV for P on Ga (2+), −0.11 eV for interstitial In (3+), −0.11 eV for the Ga vacancy (3−), −0.08 eV for Ga on P (2−), +0.01 eV for the P vacancy (3−) and −0.13 eV for the In vacancy (3−). The results include those changes, while the structures and the other defects' energies are the first cell's. The first cell alone gave a p-type limit of −0.50 eV and an n-type limit of −0.43 eV. In our tests, doubling the cell once more moved such defects' pinning levels by 0.03 eV on average, either way, and by 0.16 at most.", "p-type limit: −0.48 eV, counted from the valence-band top into the gap, and so inside the band. Only with the Fermi level there would interstitial Ga (3+) and P on In (2+) cost nothing. This is with chemical potentials, counted from the elements at 0 K, of −0.26 eV for In, −0.56 eV for Ga and −0.49 eV for P, in equilibrium with solid GaP from the Materials Project and solid InP from the Materials Project.", "In that growth, with the Fermi level at the valence-band top, the formation energies, in the order in which the donors would pin it, are 1.45 eV for interstitial Ga (3+), 0.97 eV for P on In (2+), 1.09 eV for P on Ga (2+), 1.68 eV for the P vacancy (3+), 1.94 eV for interstitial In (3+), 1.61 eV for the P vacancy (2+, spin 1/2), 1.74 eV for interstitial Ga (2+, spin 1/2), 2.64 eV for interstitial P (3+), 1.26 eV for the P vacancy (+), 2.64 eV for interstitial In (2+, spin 1/2), 2.94 eV for interstitial P (2+, spin 1/2), 1.77 eV for P on Ga (+, spin 1/2), 1.85 eV for P on In (+, spin 1/2), 2.28 eV for interstitial Ga (+), 2.33 eV for interstitial P (+) and 3.08 eV for interstitial In (+). Where a defect costs more at a greater charge, by these energies it never takes that charge with the Fermi level in the gap. Interstitial Ga (3+) has 4 P at 2.37 Å.", "n-type limit: −0.39 eV, counted from the conduction-band bottom into the gap, and so inside the band. Only with the Fermi level there would the Ga vacancy (3−) and Ga on P (2−) cost nothing. This is with chemical potentials, counted from the elements at 0 K, of −0.07 eV for In, −0.37 eV for Ga and −0.68 eV for P, in equilibrium with solid GaP from the Materials Project and solid InP from the Materials Project.", "In that growth, with the Fermi level at the conduction-band bottom, the formation energies, in the order in which the acceptors would pin it, are 1.18 eV for the Ga vacancy (3−), 0.79 eV for Ga on P (2−), 1.41 eV for the In vacancy (3−), 1.53 eV for the P vacancy (3−), 2.81 eV for the P vacancy (4−, spin 1/2), 1.51 eV for In on P (2−), 1.61 eV for the P vacancy (2−, spin 1/2), 2.00 eV for the Ga vacancy (2−, spin 1/2), 2.04 eV for the In vacancy (2−, spin 1/2), 1.10 eV for Ga on P (−, spin 1/2), 1.47 eV for In on P (−, spin 1/2), 5.14 eV for interstitial P (3−), 1.83 eV for the P vacancy (−), 4.68 eV for interstitial P (2−, spin 1/2) and 2.89 eV for interstitial P (−). Where a defect costs more at a greater charge, by these energies it never takes that charge with the Fermi level in the gap. Around the Ga vacancy (3−), its 4 nearest P (at first 2.39 Å away) move about 0.15 Å inwards.", "Ga on In (2−), Ga on In (−), In on Ga (2−) and In on Ga (−) are left out, since each doesn't hold that charge here, and gives electrons to the conduction band or to distant atoms. Whether a defect holds a charge was tested only in PBEsol or r²SCAN, so a state that is left out might be held with the Fermi level between r²SCAN's band edge and HSE06's. The n-type limit lies beyond r²SCAN's own band edge, so such a state could pin the Fermi level sooner. A hole or an electron in a wide orbital that is made of a band's own states is taken to move with that band's edge from r²SCAN to HSE06. The formation energies above include that change, which is 0.15 eV for the P vacancy (4−, spin 1/2).", "The remaining notes are on the crystal's structure and ground state.", "Another structure of this formula, one from Alexandria in space group I-42d, lies 17 meV per atom below the crystal."]}, "run_times": {"this_property": ["Our DFT code, r²SCAN single point (4 atoms, 96 k-points): 8 s on 4 vCPUs (Intel Xeon Platinum 8488C).", "Our DFT code, HSE06 single point with band energies (4 atoms, 245 k-points, bands at 1 k-point): 27 s on 16 vCPUs (AMD EPYC).", "Our DFT code, r²SCAN single point with band energies (4 atoms, 245 k-points, bands at 4 k-points): 6 s on 4 vCPUs (AMD EPYC).", "Our DFT code, r²SCAN DFPT Γ-point phonons, permittivity and Born charges with their ground state (4 atoms, 256 k-points, 864-point k-mesh for the density and further k-points of its own for the field's response): 58 s on 4 vCPUs (Intel Xeon 6975P-C).", "pydefect, finite-size charge corrections, 120 runs: 1 to 3 s each on 4 vCPUs (AMD EPYC), summing to 4.0 min.", "Its runs, timed or not, include those on the perfect crystal, and any on an element, but not those behind its hull of competing phases."]}}